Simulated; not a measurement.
{"formula": "C19H17ClO", "space_group": "P2_1", "property": "orbital make-up of the electronic states", "method": {"name": "r²SCAN+rVV10, with Löwdin's projections of the states", "program": "our DFT code", "known_error": "In our tests on 61 crystals, our DFT code and VASP agreed within 0.05 eV on a centre and 1 point on a share nine times in ten, but another choice of orbitals often changes a share by 10 to 60% of itself, and typically moves a centre by 0.1 eV, or by 0.3 for an early metal's d and 0.7 for a metal's p."}, "notes": ["Our DFT code projects the states on free atoms' orbitals, made orthogonal by Löwdin's method, and our own script averages over energy, so counts and shares are approximate.", "A shell's centre is the mean energy of the middle 80% of its filled states, over all its element's atoms, and its marks are the means around their 10% and 90% points. Its count includes its share of the bonds, so a formally empty shell has one too.", "What a shell has below the lowest energy that is counted, as in the 2s bands of N, O and F, is left out, so its count can be short.", "Energies are from the valence-band top, and states are counted down to −12 eV. A shell may have gaps between its marks, so its centre is a mean and needn't be a level. Weight in a distant band can pull a mark far out, and the centre too.", "The shares of the highest filled and the lowest empty state are means over any states that are degenerate with them. Those within 0.3 eV can differ, since a flatter band nearby can outweigh that state.", "The rest of the states lies in shells that aren't named, such as most elements' outer s, or in no orbital, as between the atoms.", "The remaining notes are on the crystal's structure and ground state.", "In a crystal of molecules, the gap in r²SCAN+rVV10 was typically 35 to 45% narrower than by G₀W₀ in our tests."], "structure": {"cell": {"a": 5.714, "b": 7.878, "c": 16.52, "beta": 96.95}, "sites": [["C", "2a", 0.0171, 0, 0.1653], ["C", "2a", 0.0751, 0.7116, 0.3542], ["C", "2a", 0.0587, 0.2098, 0.4887], ["C", "2a", 0.1002, 0.297, 0.9397], ["C", "2a", 0.1177, 0.7177, 0.0738], ["C", "2a", 0.1528, 0.4376, 0.8941], ["C", "2a", 0.1421, 0.2046, 0.413], ["C", "2a", 0.182, 0.3028, 0.5519], ["C", "2a", 0.183, 0.9184, 0.8269], ["C", "2a", 0.2397, 0.9241, 0.1796], ["C", "2a", 0.286, 0.7816, 0.1336], ["C", "2a", 0.3449, 0.2929, 0.3983], ["C", "2a", 0.3803, 0.3963, 0.5374], ["C", "2a", 0.3908, 0.9149, 0.7985], ["C", "2a", 0.4242, 0.9881, 0.2411], ["C", "2a", 0.4248, 0.1346, 0.2787], ["C", "2a", 0.4418, 0.2779, 0.3195], ["C", "2a", 0.427, 0.9287, 0.7108], ["C", "2a", 0.4593, 0.3921, 0.4615], ["H", "2a", -0.0238, 0.1093, 0.2009], ["H", "2a", 0.0538, 0.5785, 0.3705], ["H", "2a", 0.1003, 0.6415, 0.5026], ["H", "2a", 0.0192, 0.9313, 0.7865], ["H", "2a", 0.0466, 0.1301, 0.3645], ["H", "2a", 0.0813, 0.7229, 0.2888], ["H", "2a", 0.155, 0.608, 0.038], ["H", "2a", 0.1695, 0.9074, 0.8917], ["H", "2a", 0.2385, 0.7599, 0.3875], ["H", "2a", 0.3249, 0.4967, 0.9049], ["H", "2a", 0.2568, 0.9413, 0.6729], ["H", "2a", 0.3844, 0.9643, 0.5475], ["H", "2a", 0.4573, 0.7207, 0.1443], ["H", "2a", 0.4236, 0.4053, 0.7438], ["H", "2a", 0.4703, 0.4717, 0.5865], ["H", "2a", 0.473, 0.5444, 0.2993], ["H", "2a", 0.4497, 0.3996, 0.1589], ["O", "2a", 0.122, 0.3105, 0.6289], ["Cl", "2a", 0.3122, 0.2185, 0.0147]], "relaxed_in": "r²SCAN+rVV10", "starting_structure": "a measured one from the Crystallography Open Database"}, "values": {"filled_shells": {"C 2p": {"electrons_per_atom": 2.8, "centre_eV": -4.87, "lower_mark_eV": -9.3, "upper_mark_eV": -1.1}, "H 1s": {"electrons_per_atom": 0.7, "centre_eV": -5.78, "lower_mark_eV": -9.8, "upper_mark_eV": -3.0}, "O 2p": {"electrons_per_atom": 4.2, "centre_eV": -4.73, "lower_mark_eV": -8.2, "upper_mark_eV": -1.2}, "Cl 3p": {"electrons_per_atom": 5.1, "centre_eV": -3.44, "lower_mark_eV": -6.8, "upper_mark_eV": -1.7}}, "shares_within_0.3_eV_of_the_valence_band_top_percent": {"C 2p": 79, "O 2p": 15, "H 1s": 4, "Cl 3p": 1, "the rest": 1}, "shares_within_0.3_eV_of_the_conduction_band_bottom_percent": {"C 2p": 89, "Cl 3p": 2, "H 1s": 2, "the rest": 7}, "shares_of_the_highest_filled_state_percent": {"C 2p": 77, "O 2p": 17, "H 1s": 4, "Cl 3p": 1, "the rest": 1}, "shares_of_the_lowest_empty_state_percent": {"C 2p": 90, "Cl 3p": 2, "H 1s": 1, "the rest": 7}}, "ground_state": {"method": "r²SCAN+rVV10", "program": "our DFT code", "energy_above_hull_meV_per_atom": 232, "magnetic_order": "none"}, "notes_on_the_results": {"notes": ["The remaining notes are on the crystal's structure and ground state.", "Its volume ends 8% smaller than in the measured structure from which it began. The calculation leaves out thermal and zero-point expansion."]}, "run_times": {"this_property": ["Our DFT code, r²SCAN+rVV10 single point with density of states (76 atoms, 60 k-points, 280-point k-mesh for the density of states): 4.3 min on 16 vCPUs (AMD EPYC)."]}}